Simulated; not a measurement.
{"formula": "ThPo2Br2", "space_group": "C2/m", "property": "lattice thermal conductivity", "of": {"temperature_K": 600}, "method": {"name": "the phonons' Boltzmann equation with three-phonon, four-phonon and isotope scattering but none by electrons, and wave-like tunnelling between branches, on forces from r²SCAN+rVV10", "program": "The DFT code, phono3py 4.13 and FourPhonon 1.3, with our own scripts for the force constants", "known_error": "In our tests near 300 K, some in PBEsol, crystals that were too anharmonic for this method or had imaginary modes came out at 0.3 to 4 times the measured value."}, "notes": ["The crystal is taken as perfectly ordered, and any mixing of its elements on one kind of site, as in a solid solution, would usually lower the conductivity, and greatly if their masses differ widely.", "An element's sites are numbered in the order in which the structure lists them.", "The supercells' electrons are smeared by 0.2 eV, which weakens any anomaly that comes from the Fermi surface.", "Po is taken as one isotope, and the defects that radioactive decay leaves in a real crystal, which lower its conductivity, are left out.", "Wavevectors q are in the reciprocal axes of the conventional cell.", "The vibrations are calculated without spin–orbit coupling, which can shift them with such heavy atoms.", "The remaining notes are on the crystal's structure and ground state.", "Nearly all the compounds of Po from which the hull is built are copies of like elements' compounds, so a missing competing phase is likelier than usual."], "caution": "Some of these results are doubtful; see the notes after them.", "values": {"conductivity_W_per_m_K": null}, "structure": {"cell": {"a": 7.332, "b": 14.376, "c": 7.466, "beta": 114.8}, "sites": [["Th", "4g", 0, 0.1485, 0], ["Po", "4i", 0.1363, 0, 0.3763], ["Po", "4i", 0.3806, 0, 0.1359], ["Br", "8j", 0.2082, 0.216, 0.751]], "relaxed_in": "r²SCAN+rVV10", "starting_structure": "a guess, made by putting other elements into another crystal's structure, with its cell estimated from like compounds, by learned potentials and a fit to DFT's volumes"}, "ground_state": {"method": "r²SCAN+rVV10", "program": "dft", "energy_above_hull_meV_per_atom": 24, "magnetic_order": "none"}, "notes_on_the_results": {"notes": ["The conductivity isn't settled, since in displacements as large as thermal motion's at 600 K the cubic forces are 30.6% of the harmonic ones, and we trust force constants of the lattice at rest only up to 30%. Its phonons' widths are on average 5.9% of their frequencies. The fitted force constants give no imaginary phonon.", "The solution itself came to 0.51 W/(m K), as a mean over directions. That and the figures below may be far off, and count as no values. In our tests, crystals that were too anharmonic mostly came out at 0.4 to 0.9 times their measured conductivities, but CuI at 4 times. The force constants were fitted to the forces in 142 randomly displaced supercells, without the long-range forces of Born charges, which need a gap.", "By direction, the solution came to 0.63 W/(m K) along a, 0.53 along b and 0.52 along c, and its principal values are 0.30, 0.53 and 0.69. The lowest lies 23° from the normal to a and b.", "In r²SCAN+rVV10 the crystal has no gap, or one of under 0.1 eV. Heat that electrons carry, which is most of a good metal's, is left out, and so is their scattering of phonons. In our test, InAs, InSb and black phosphorus, whose calculated gaps are under 0.1 eV, came within 13% of their measured conductivities. Cu, TiC and θ-TaN came within 15% of the lattice's part in published calculations that have that scattering, but W was 4 times as high. Al was about 2 to 3.5 times as high as published even without it. TiN, HfN, TaC and NbC, which were checked for their high values, were 4 to 9 times as high as published lattice parts.", "The heat capacity is 1.15 MJ/(m³ K). In displacements as large as classical thermal motion's, the cubic forces are 31% of the harmonic ones. The strongest bonds set that figure, which says little of a loosely held atom. Over all the modes, most of which carry little heat, the phonons' widths are on average 5.9% of their frequencies. Four-phonon collisions make 15% of the scattering of those that carry the heat.", "Half of the heat is carried by phonons below 22 cm⁻¹, and nine tenths below 58, in a spectrum that reaches 169 and whose widest gap runs from 136 to 152. Half is carried by free paths of over 9.7 nm, in modes that hold 1.2% of the heat capacity. Half is carried by phonons that are faster than 1.2 km/s, and half by those that live longer than 7.0 ps. These medians follow whichever modes still carry the heat, so more scattering can raise them. Those figures are of the mean over directions. In the worst one, half of the heat is carried by modes that hold 0.97% of the heat capacity, and the carriers' velocities have a median component that way of 0.71 km/s, and their lifetimes a median of 6.0 ps. In the best, those are 1.1%, 1.0 km/s and 5.0 ps.", "By frequency, in steps of 10 cm⁻¹ from zero, the shares of the heat are 12, 34, 22, 11, 8, 4, 3 and 2%, with 5% above 80. By branch, counted from the lowest at each wavevector, the first 6 carry 24, 25, 28, 4, 4 and 2%, and the other 24 together 13%.", "These are the 8 modes with the largest shares of the heat on this mesh of 990 wavevectors, each with its number of equivalent wavevectors, its frequency, speed and lifetime, and their joint share: branch 3 at q = (0, 1/5, 0), ×2, 12 cm⁻¹, 2.6 km/s, 67 ps, 4.5%; branch 3 at q = (1/11, 1/5, 0), ×4, 16 cm⁻¹, 2.5 km/s, 16 ps, 1.7%; branch 3 at q = (1/11, 0, 0), ×2, 10 cm⁻¹, 2.6 km/s, 26 ps, 1.7%; branch 3 at q = (0, 1/5, 1/9), ×4, 15 cm⁻¹, 2.1 km/s, 19 ps, 1.6%; branch 2 at q = (1/11, 1/5, −1/9), ×4, 12 cm⁻¹, 1.7 km/s, 26 ps, 1.4%; branch 2 at q = (1/11, 1/5, 0), ×4, 9 cm⁻¹, 1.8 km/s, 25 ps, 1.4%; branch 2 at q = (0, 1/5, 1/9), ×4, 12 cm⁻¹, 1.9 km/s, 20 ps, 1.3%; branch 2 at q = (1/11, 0, −1/9), ×2, 8 cm⁻¹, 1.3 km/s, 66 ps, 1.3%. The modes nearest Γ also stand for the longer waves that the mesh misses, so their shares, and those of the lowest frequencies, depend on the mesh. The four-phonon rates are sampled at random, so the lifetime and share of a mode that is scattered mostly that way can be far off.", "It would be 16% higher without four-phonon scattering, the same with one isotope of each element, and 1% lower by relaxation times, which treat every collision as resisting the flow. Tunnelling between modes gives 18% of it, or 0.09 W/(m K), which is left out of the shares of the heat above. Our own correction for the longest sound waves, which phono3py's mesh samples poorly, gives 9% of the conductivity. In grains of 100 nm, whose walls scatter every phonon, it is 0.43 W/(m K), or 84% as much. That includes 0.09 W/(m K) of tunnelling, which was calculated again with the walls' scattering added to the modes' widths. Of the heat in those grains, tunnelling aside, half is carried below 25 cm⁻¹ and nine tenths below 64, and the lowest three branches carry 73%. With tunnelling, the conductivity within such a grain is 0.57 W/(m K) along a, 0.42 along b and 0.45 along c. Tunnelling isn't calculated again for the mean values without four-phonon scattering and with one isotope of each element, but is held at 0.09 W/(m K).", "By the fitted force constants, the lowest optical mode at Γ is 43 cm⁻¹, with 48% of its kinetic energy on Po (32% on Po1 and 16% on Po2) and 45% on Br; and the lowest mode of the waves that double the cell, at q = (0, 0, 1/2), is 17 cm⁻¹, moving the atoms mostly along b, with 50% of its kinetic energy on Po (29% on Po2 and 20% on Po1), 30% on Th and 20% on Br. Under 40 cm⁻¹ the fit can be off by tens of cm⁻¹, and can hide a weak instability. A mode can be low because its atoms are heavy, so these shares needn't show which atom is held most loosely.", "At 600 K its phonons are strongly damped. Heat then also shifts their frequencies, which is left out, and can change the value by a third or more.", "A separate calculation of its harmonic spectrum, by frozen waves, found no imaginary mode at its own wavevectors.", "The remaining notes are on the crystal's structure and ground state.", "The crystal's strongest bonds, judged by their lengths, formed layers before its relaxation, and now form a three-dimensional network.", "Spin–orbit coupling takes the ground state's density of states at the Fermi level from 0.21 to 0.28 per eV per atom."]}, "run_times": {"this_property": ["Drawing of randomly displaced supercells: 1 s on 4 vCPUs (Intel Xeon).", "r²SCAN+rVV10 single point, 146 runs: from 31 s (30 atoms, 12 k-points) to 10 min (50 atoms, 12 k-points) on 16 vCPUs, summing to 5.9 h.", "phono3py and FourPhonon, phonon Boltzmann transport with three-phonon scattering and randomly sampled four-phonon processes, after a fit of force constants to given forces (10 atoms, 990 three-phonon q-points): 4.5 min on 16 vCPUs (Intel Xeon).", "Together these used 96 vCPU-hours."]}}